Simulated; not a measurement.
{"formula": "Pb13O10Br6", "space_group": "C2/c", "property": "orbital make-up of the electronic states", "method": {"name": "r²SCAN, with Löwdin's projections of the states", "program": "our DFT code", "known_error": "In our tests on 61 crystals, our DFT code and VASP agreed within 0.05 eV on a centre and 1 point on a share nine times in ten, but another choice of orbitals often changes a share by 10 to 60% of itself, and typically moves a centre by 0.1 eV, or by 0.3 for an early metal's d and 0.7 for a metal's p."}, "notes": ["Our DFT code projects the states on free atoms' orbitals, made orthogonal by Löwdin's method, and our own script averages over energy, so counts and shares are approximate.", "A shell's centre is the mean energy of the middle 80% of its filled states, over all its element's atoms, and its marks are the means around their 10% and 90% points. Its count includes its share of the bonds, so a formally empty shell has one too.", "What a shell has below the lowest energy that is counted, as in the 2s bands of N, O and F, is left out, so its count can be short.", "Energies are from the valence-band top, and states are counted down to −12 eV, or −17 for Pb 6s. A shell may have gaps between its marks, so its centre is a mean and needn't be a level. Weight in a distant band can pull a mark far out, and the centre too.", "The shares of the highest filled and the lowest empty state are means over any states that are degenerate with them. Those within 0.3 eV can differ, since a flatter band nearby can outweigh that state.", "The rest of the states lies in shells that aren't named, such as most elements' outer s, or in no orbital, as between the atoms.", "These states are calculated without spin–orbit coupling, which would split Br 4p and Pb 6p.", "The remaining notes are on the crystal's structure and ground state.", "The gap in r²SCAN is typically 20 to 30% too narrow, by our tests.", "With spin–orbit coupling a gap in r²SCAN is usually too narrow, so it needn't be nearer the real one than the gap without."], "caution": "The crystal's structure or ground state is in some doubt; see the notes after the results.", "values": {"filled_shells": {"Pb 6s": {"electrons_per_atom": 1.8, "centre_eV": -5.99, "lower_mark_eV": -7.7, "upper_mark_eV": -0.8}, "Pb 6p": {"electrons_per_atom": 1.1, "centre_eV": -2.58, "lower_mark_eV": -4.2, "upper_mark_eV": -0.8}, "O 2p": {"electrons_per_atom": 4.9, "centre_eV": -2.29, "lower_mark_eV": -5.7, "upper_mark_eV": -0.7}, "Br 4p": {"electrons_per_atom": 5.4, "centre_eV": -2.09, "lower_mark_eV": -3.5, "upper_mark_eV": -1.0}}, "shares_within_0.3_eV_of_the_valence_band_top_percent": {"O 2p": 54, "Pb 6s": 21, "Br 4p": 13, "Pb 6p": 10, "the rest": 2}, "shares_within_0.3_eV_of_the_conduction_band_bottom_percent": {"Pb 6p": 75, "Br 4p": 4, "O 2p": 3, "Pb 6s": 2, "the rest": 16}, "shares_of_the_highest_filled_state_percent": {"O 2p": 61, "Pb 6s": 24, "Pb 6p": 7, "Br 4p": 6, "the rest": 2}, "shares_of_the_lowest_empty_state_percent": {"Pb 6p": 78, "Br 4p": 3, "O 2p": 1, "Pb 6s": 1, "the rest": 17}}, "structure": {"cell": {"a": 16.525, "b": 7.302, "c": 24.211, "beta": 98.33}, "sites": [["Pb", "4e", 0, 0.2181, 0.25], ["Pb", "8f", 0.0474, 0.2388, 0.0114], ["Pb", "8f", 0.0824, 0.0718, 0.6314], ["Pb", "8f", 0.1051, 0.2173, 0.7934], ["Pb", "8f", 0.1356, 0.0752, 0.4185], ["Pb", "8f", 0.1763, 0.4308, 0.1493], ["Pb", "8f", 0.2337, 0.3956, 0.9384], ["O", "8f", 0.0096, 0.0093, 0.9419], ["O", "8f", 0.0234, 0.003, 0.3169], ["O", "8f", 0.1409, 0.1883, 0.0977], ["O", "8f", 0.172, 0.1554, 0.9817], ["O", "8f", 0.1952, 0.1484, 0.8656], ["Br", "8f", 0.0308, 0.4725, 0.8686], ["Br", "8f", 0.161, 0.3417, 0.5401], ["Br", "8f", 0.1861, 0.1661, 0.2503]], "relaxed_in": "r²SCAN", "starting_structure": "a calculated one from the Materials Project"}, "ground_state": {"method": "r²SCAN", "program": "our DFT code", "energy_above_hull_meV_per_atom": 0, "magnetic_order": "none"}, "notes_on_the_results": {"notes": ["The remaining notes are on the crystal's structure and ground state.", "The ground state's band edges weren't searched for again with spin–orbit coupling, so its gap with that may be too wide."]}, "run_times": {"this_property": ["Our DFT code, r²SCAN single point with density of states (58 atoms, 48 k-points, 243-point k-mesh for the density of states): 20 min on 16 vCPUs (AMD EPYC)."]}}